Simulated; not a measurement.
{"defect": "a dangling bond on O, backed by two Hf", "passivant": "Cl in place of the O", "place": "1.4 Å into the amorphous HfO₂ from interface 2, monolayer MoS₂ over amorphous HfO₂", "stack": "amorphous HfO₂ on monolayer MoS₂", "series": ["one dangling bond's passivants (at H198, a dangling bond on O, backed by two Hf) in a stack of amorphous HfO₂ on monolayer MoS₂, by the passivant", "Cl in place of the O on the dangling bonds in a stack of amorphous HfO₂ on monolayer MoS₂", "Cl in place of the X (X is the site's own atom), at the dangling bond that H198 leaves in a stack of amorphous HfO₂ on monolayer MoS₂, and in stacks of the same bonding, by the sheet's metal"], "model": "The clean cell has 198 atoms and is 12.7 × 11.0 Å in the plane. It repeats 6 Å of monolayer MoS₂ and 13 Å of amorphous HfO₂, with no vacuum. The periodic stack alternates unstrained monolayer MoS₂ with amorphous HfO₂, whose outermost O atoms are 11 Å apart, across van der Waals gaps. One S atom has a weak bond of 2.9 Å to an exposed Hf. The oxide's faces have 2.9 hydroxyl groups per nm². The oxide was melted and quenched alone, between flat walls, on the learned potential NEP89, and then annealed on the learned potential PET-MAD, while a restraint kept the film from polarising along the normal. This one was chosen from 8 that r²SCAN+rVV10 relaxed, by their energies, gaps, built-in fields and odd coordinations. r²SCAN+rVV10 aged it by keeping whichever of 252 local disturbances lowered it without ordering the glass further, and relaxed its atoms and its period. It is one model of many possible local structures.", "method": "Plane-wave PAW DFT in our DFT code, with waves that fade out about a cutoff of 510 eV and end at 561, the one k-point (¼, ¼, ¼) and 0.01 eV of Gaussian smearing. The meta-GGA r²SCAN and the screened hybrid HSE06 each relaxed all the atoms, at a fixed lattice. In this stack r²SCAN has rVV10 and HSE06 has D3(BJ), and the others have no dispersion. In the model that corrects for periodic images, the sheet has its bulk crystal's permittivities over one layer's spacing, and a further 0.6 Å of vacuum, with smoothed edges, parts it from the insulator on each side. That width was fitted to the far atoms' potentials in 58 charged states of such stacks with glasses, and in five with h-BN. The learned potential PET-MAD, which knows no charge, relaxed 9 starts of the bare defect and 11 with the passivant, and proposed their forms. Rough neutral single points, and then the relaxed states' orbitals, suggested which charges could be stable with the Fermi level between about -0.9 and 3.7 eV on HSE06's scale below. No charge past ±4 was tried, nor past ±2 in a cell that differs from the clean one only by an O atom or an added H. r²SCAN relaxed the likeliest forms, and any that were built by rule, with the charge +1, 0 or −1 when bare and +2, +1 or 0 with the passivant. HSE06 relaxed the lowest of them, and further starts. Each charge's lowest state was then solved again with a free spin and a search for lower electronic states. A charge counts only if it stays at the defect, and its periodic images are removed by this study's own solution of Komsa and Pasquarello's model for layered dielectrics. The single points are only of the charges that HSE06 holds. So small a cell can't show a shallow level. A layer's band edges are calculated apart, in the same functional on a k-mesh, and lined up by the potential at its inner atoms. They are the bulk material's, and lack a thin layer's confinement, though a monolayer's are those of the lone sheet. A crystal's have r²SCAN's shift from spin–orbit coupling, which nothing else has, and a glass's lie in the tails of its bands. No energy has vibrations or temperature.", "known_errors": "Against 10 measured activation energies of H₂'s reaction with dangling bonds and of the H's loss, with zero-point terms, HSE06 was 0.35 eV off on average (16% of their size). That missed our marks, but beat predicting no change between like cases. The others' mean misses were: HISS 0.36 eV (17%), r²SCAN 0.39 eV (18%). At the Si and Ge of a channel, its barriers counted from H₂ in the gas were on average 0.33 eV too low (21%), and its energies to free an H atom 0.48 eV too high (18%). Some of the measured barriers count from H₂ dissolved in the oxide, which could move that first error by 0.1 eV (6%) either way. Those are all in Si, SiGe, SiC or SiO₂, and no other material's, passivant's or step's energy was checked. r²SCAN's anharmonic X–H stretches were on average 2.6% from 12 measured ones, some of them on free surfaces. That failed our check, as it did no better between like cases than predicting no change. Against 10 measured levels of dangling bonds at Si and SiC under SiO₂, HSE06 was 0.58 eV off on average (28% of the gap). That failed our check, as it did no better between like cases than predicting no change. On Si its +1/0 levels were on average 0.31 eV too low (28%), and its 0/−1 levels 0.13 eV too high (12%). On SiC those of a C adatom over a second-layer C, which may not be the measured centre, were 2.01 eV too high (62%). Against 46 measured levels of main-group defects in bulk crystals, placed in the middle of such stacks' channels, HSE06 gave a value for 43, and was 0.13 eV off on average (7% of the gap). That missed our marks, but beat predicting no change between like cases. Against 24 measured levels of transition metals placed likewise, HSE06 was 0.18 eV off on average (13% of the gap). That passed our check. Against 9 measured levels in insulators, which are less surely assigned, HSE06 gave a value for 7, and was 0.54 eV off on average (8% of the insulator's calculated gap), mostly too low. That missed our marks, but beat predicting no change between like cases. Against 36 measured valence offsets at insulators, HSE06 was 0.73 eV off on average (36% of their size), mostly too low. That missed our marks, but beat predicting no change between like cases. HSE06's isotropic hyperfine couplings were a median of 22% from 9 measured ones. That missed our marks, but beat predicting no change between like cases. A 4×4 k-mesh moved r²SCAN's formation energies of seven defects by up to 0.03 eV (about 1%) in a stack on Si that is 12 Å wide, and a Si vacancy's by 0.18 eV (about 5%) in one of 11 Å. The search for forms had one round unless the method says two, and it can miss a lower one, above all in a glass. After one round, a harder search put some charge over 0.1 eV lower in r²SCAN in 18 of 70 random defects, by 0.55 eV on average (19% of those formation energies) and up to 1.3. After two, a third round did so in 8 of 50 others, by 0.47 eV on average (23% of those formation energies) and up to 1.0. A state with fewer than two unpaired electrons had our DFT code's light search for lower electronic states, and its standard one lowered none of 180 such states. In 139 defects, VASP's r²SCAN levels on the same structures differed by 0.02 eV on average (0.8% of the first layer's HSE06 gap). In 73 cases drawn at random, a wider search from another seed found a passivated form over 0.1 eV lower in r²SCAN for 21, by up to 3.44 eV (74% of its binding energy). In 69 cases, VASP's r²SCAN binding energy on the same structures differed by 0.03 eV on average (0.5%).", "notes": ["Bare: The defect may have further levels in its own layer's wider gap, since a charge whose orbital lies in the bands of monolayer MoS₂ can't be kept on it here.", "With the passivant: Other charges were tried only in r²SCAN, which gave none that HSE06 took up. This cell can't show a shallow level.", "With the passivant: The defect may have further levels in its own layer's wider gap, since a charge whose orbital lies in the bands of monolayer MoS₂ can't be kept on it here."], "conventions": "Edges, levels and orbitals count from each functional's own valence edge of monolayer MoS₂, where that layer comes nearest to the bare defect. A built-in field makes that edge vary with depth, which moves any energy that changes the charge. A binding energy is what it takes to remove the passivant, and a reaction energy is negative where passivation gives energy off. An energy at an edge or at mid-gap has the Fermi level there in monolayer MoS₂, and each defect in its lowest held charge. Atoms keep their numbers in the clean stack, added ones follow those, and z runs across the layers. Each near atom is at its periodic image nearest the defect, so a bond may cross the cell's edge. An IAO charge is an atom's charge in our DFT code's intrinsic atomic orbitals.", "band_edges_eV": {"HSE06": {"monolayer MoS₂": {"valence": 0.0, "conduction": 2.12}, "amorphous HfO₂": {"valence": -0.9, "conduction": 4.65}}, "HISS": {"monolayer MoS₂": {"valence": 0.0, "conduction": 2.14}, "amorphous HfO₂": {"valence": -1.32, "conduction": 5.03}}, "TASK": {"monolayer MoS₂": {"valence": 0.0, "conduction": 1.76}, "amorphous HfO₂": {"valence": -0.41, "conduction": 4.91}}, "r²SCAN": {"monolayer MoS₂": {"valence": 0.0, "conduction": 1.73}, "amorphous HfO₂": {"valence": -0.49, "conduction": 3.92}}}, "reaction_energy_at_mid-gap_eV": {"exchanging atoms with Cl₂ molecules and O₂ molecules": {"HSE06": -0.73, "HISS": -0.52, "r²SCAN": -0.3}}, "effect on the gap of monolayer MoS₂": {"bare, it has a deep level in the gap; with the passivant, it is neutral across the gap": ["HSE06", "HISS", "r²SCAN"]}, "lowest_held_charges_as_the_Fermi_level_rises_through_that_gap": {"bare": {"HSE06": ["+1", "0", "−1"], "HISS": ["+1", "0", "−1"], "TASK": ["0", "−1"], "r²SCAN": ["0", "−1"]}, "passivated": {"HSE06": ["0"], "HISS": ["0"], "r²SCAN": ["0"]}}, "charge_transition_levels_eV": {"bare": {"+1/0": {"HSE06": 0.31, "HISS": 0.33, "TASK": -0.37, "r²SCAN": -0.27}, "0/−1": {"HSE06": 0.36, "HISS": 0.52, "TASK": 0.03, "r²SCAN": 0.06}}, "passivated": "No deep level was found."}, "agreement_of_the_functionals": {"all_give_the_reaction_with_the_elements_one_sign": true, "all_give_one_effect_on_the_gap": true}, "bare_at_mid-gap_in_HSE06": [{"charge": "−1", "net_spin_moment_mu_B": 0, "atoms": [{"atom": "O97", "bonds_angstrom": {"Hf81": 1.97, "Hf78": 1.99}, "bond_angles_degrees": [116.7], "iao_charge": -0.78, "iao_charge_in_the_clean_stack": -0.79}], "largest_move_of_a_host_atom_angstrom": {"within 5 Å": 0.26, "beyond": 0.15}, "localised_orbitals": [{"eV": -0.5, "spin": "both", "filling": 1.0, "share_on_the_near_atoms": 0.57, "largest_shares": {"O97": 0.24, "O156": 0.21, "O114": 0.09, "O147": 0.04}}], "included_correction_for_periodic_images_eV": 0.06}], "passivated_in_HSE06": [{"charge": "0", "net_spin_moment_mu_B": 0, "atoms": [{"atom": "Cl199", "bonds_angstrom": {"Hf81": 2.445, "Hf78": 2.739}, "bond_angles_degrees": [94.0], "iao_charge": -0.34}], "new_bonds_angstrom": {"Hf78–Cl199": 2.74, "Hf81–Cl199": 2.45}, "largest_move_of_a_host_atom_angstrom": {"within 5 Å": 0.2, "beyond": 0.18}, "included_correction_for_periodic_images_eV": 0.0, "near_atoms_angstrom": {"Cl199": [0.0, 0.0, 0.0], "Hf81": [0.76, 1.74, -1.54], "Hf78": [-2.37, -0.39, -1.31], "O156": [-1.85, -2.02, -0.46], "O96": [-1.6, 1.48, -2.08], "S34": [-0.33, -1.5, 2.63], "H196": [-0.5, 3.02, 0.6], "O165": [2.4, -1.36, -1.52], "O189": [-0.44, 3.11, -0.35], "S44": [1.28, 1.27, 2.61], "S37": [-1.92, 1.27, 2.59], "O147": [2.54, 1.12, -2.24], "O163": [0.53, 0.76, -3.48], "O111": [-1.65, -0.91, -3.08], "O136": [2.18, 3.05, -0.72], "O177": [0.72, -2.15, -3.17], "O101": [-3.86, 0.64, -0.08]}}], "charges_tried_and_not_held_with_the_passivant": {"r²SCAN": {"+2": "a hole lay in the stack's own filled states, wholly or in part", "+1": "a hole lay in the stack's own filled states, wholly or in part"}}, "run_times": ["r²SCAN relaxation in our DFT code (198 atoms): 98 s on 16 vCPUs (AMD EPYC).", "search of the defect's forms with the learned potential PET-MAD, 2 runs (197 atoms): 131 to 269 s each on 16 vCPUs (AMD EPYC).", "r²SCAN single point with a search for lower states in our DFT code (198 atoms): 454 s on 16 vCPUs (AMD EPYC).", "r²SCAN rough single points on the proposed forms in our DFT code, 3 runs (197 atoms): 65 to 121 s each on 16 vCPUs (AMD EPYC, Intel Xeon).", "r²SCAN relaxation in our DFT code, 9 runs (197 atoms): 14 to 58 s each on one H100.", "r²SCAN single point with a search for lower states in our DFT code, 4 runs (197 atoms): 19 to 27 s each on one H100.", "HSE06 relaxation in our DFT code (198 atoms): 648 s on 16 vCPUs (AMD EPYC).", "HSE06 single point with a search for lower states in our DFT code (198 atoms): 58 s on one H200.", "HSE06 relaxation in our DFT code, 4 runs (197 atoms): 20 to 43 s each on one H100.", "HSE06 single point with a search for lower states in our DFT code, 4 runs (197 atoms): 57 to 68 s each on one H100.", "HISS single point with a search for lower states in our DFT code, 5 runs (197 to 198 atoms): 80 to 92 s each on one H100.", "TASK single point with a search for lower states in our DFT code, 3 runs (197 atoms): 17 to 30 s each on one H100.", "TASK single point with a search for lower states in our DFT code (198 atoms): 451 s on 16 vCPUs (AMD EPYC)."]}